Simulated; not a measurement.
{"formula": "TbPO4", "space_group": "I4_1/amd", "property": "Bader charges", "method": {"name": "r²SCAN, with Bader's analysis of the density", "program": "our DFT code", "known_error": "In our tests on ten compounds of lanthanides with 4f in the core, our DFT code's charge on the lanthanide was 0.03 to 0.08 e higher than VASP's, and no other element's differed by more."}, "notes": ["A Bader charge is not an oxidation state: in a salt it's usually smaller, and in an alloy it also counts how the atoms share the space.", "Our own script averages the atoms' charges, and gives any maximum of the density on a bond between two like atoms of a non-metal or metalloid to those atoms.", "The remaining notes are on the crystal's structure and ground state.", "Tb is calculated as trivalent, with its 4f electrons held in the core, so their moment and levels are left out. Its PAW file is pslibrary's, regenerated with an added f projector that was set by agreement with VASP.", "Tb's filled 4f level can really lie above the anions' bands, and narrow the gap greatly.", "The gap in r²SCAN is usually too narrow, unless a real 4f level lies inside it."], "caution": "The crystal's structure or ground state is in some doubt; see the notes after the results.", "values": {"mean_charges_e": {"Tb": 2.31, "P": 3.88, "O": -1.55}, "mean_basin_volumes_Å3": {"Tb": 13.0, "P": 2.7, "O": 14.2}}, "structure": {"origin_choice": 2, "cell": {"a": 6.925, "c": 6.044}, "sites": [["Tb", "4a", 0, 0.75, 0.125], ["P", "4b", 0, 0.25, 0.375], ["O", "16h", 0, 0.0757, 0.2164]], "relaxed_in": "r²SCAN", "starting_structure": "a measured one from the Crystallography Open Database"}, "ground_state": {"method": "r²SCAN", "program": "our DFT code", "energy_above_hull_meV_per_atom": 0, "magnetic_order_without_4f_moments": "none"}, "notes_on_the_results": {"notes": ["The remaining notes are on the crystal's structure and ground state.", "Only estimates put some other structures of this formula higher, so one may still be lower. They rest partly on a stored DFT result in VASP's r²SCAN, shifted by a fit to the scale of our DFT code's r²SCAN, and partly on a structure that a learned potential relaxed, and DFT didn't."]}, "run_times": {"this_property": ["Our DFT code, r²SCAN single point with Bader charges (12 atoms, 256 k-points): 24 s on 4 vCPUs (AMD EPYC)."]}}